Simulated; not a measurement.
{"formula": "Rb4TlLa3S8", "space_group": "R-3m", "property": "orbital make-up of the electronic states", "method": {"name": "r²SCAN+rVV10, with Löwdin's projections of the states", "program": "our DFT code", "known_error": "In our tests on 61 crystals, our DFT code and VASP agreed within 0.05 eV on a centre and 1 point on a share nine times in ten, but another choice of orbitals often changes a share by 10 to 60% of itself, and typically moves a centre by 0.1 eV, or by 0.3 for an early metal's d and 0.7 for a metal's p."}, "notes": ["Our DFT code projects the states on free atoms' orbitals, made orthogonal by Löwdin's method, and our own script averages over energy, so counts and shares are approximate.", "A shell's centre is the mean energy of the middle 80% of its filled states, over all its element's atoms, and its marks are the means around their 10% and 90% points. Its count includes its share of the bonds, so a formally empty shell has one too.", "Energies are from the valence-band top, and states are counted down to −12 eV, or −17 for Rb 4p, Tl 6s, Tl 6p, La 5d and S 3p. A shell may have gaps between its marks, so its centre is a mean and needn't be a level. Weight in a distant band can pull a mark far out, and the centre too.", "The shares of the highest filled and the lowest empty state are means over any states that are degenerate with them. Those within 0.3 eV can differ, since a flatter band nearby can outweigh that state.", "The rest of the states lies in shells that aren't named, such as most elements' outer s, or in no orbital, as between the atoms. Most metals' empty p shells aren't projected on, so their neighbours' counts and shares take in part of that weight.", "The d shell of La is wide enough to take in part of the neighbours' states, so its weight in the filled states can be too high.", "The f shell of La is empty in the free atom, so its count is mixed in from other states, and its weight in the filled states depends much on the projection.", "These states are calculated without spin–orbit coupling, which would split Rb 4p and Tl 6p.", "The remaining notes are on the crystal's structure and ground state.", "Without spin–orbit coupling, a narrow gap in r²SCAN+rVV10 of a compound of Sb, Te, Hg or Tl can be too wide as well as too narrow."], "structure": {"cell": {"a": 8.45, "c": 22.925}, "sites": [["Rb", "3a", 0, 0, 0], ["Rb", "9e", 0.5, 0, 0], ["Tl", "3b", 0, 0, 0.5], ["La", "9d", 0.5, 0, 0.5], ["S", "6c", 0, 0, 0.2339], ["S", "18h", 0.1622, 0.8378, 0.5671]], "relaxed_in": "r²SCAN+rVV10", "starting_structure": "a calculated one from the Alexandria database"}, "values": {"filled_shells": {"Rb 4p": {"electrons_per_atom": 6.0, "centre_eV": -9.81, "lower_mark_eV": -10.5, "upper_mark_eV": -9.5}, "Tl 6s": {"electrons_per_atom": 1.2, "centre_eV": -5.02, "lower_mark_eV": -9.0, "upper_mark_eV": -4.8}, "Tl 6p": {"electrons_per_atom": 1.4, "centre_eV": null, "lower_mark_eV": null, "upper_mark_eV": -1.4}, "La 5d": {"electrons_per_atom": 1.7, "centre_eV": null, "lower_mark_eV": null, "upper_mark_eV": -0.7}, "La 4f": {"electrons_per_atom": 0.2, "centre_eV": -0.52, "lower_mark_eV": -3.8, "upper_mark_eV": -0.1}, "S 3p": {"electrons_per_atom": 4.9, "centre_eV": -0.93, "lower_mark_eV": -2.2, "upper_mark_eV": -0.2}}, "shares_within_0.3_eV_of_the_valence_band_top_percent": {"S 3p": 91, "La 4f": 3, "La 5d": 2, "the rest": 4}, "shares_within_0.3_eV_of_the_conduction_band_bottom_percent": {"Tl 6s": 34, "S 3p": 31, "La 5d": 22, "the rest": 12}, "shares_of_the_highest_filled_state_percent": {"S 3p": 92, "La 4f": 6, "the rest": 2}, "shares_of_the_lowest_empty_state_percent": {"Tl 6s": 36, "S 3p": 24, "La 5d": 24, "the rest": 16}}, "ground_state": {"method": "r²SCAN+rVV10", "program": "our DFT code", "energy_above_hull_meV_per_atom": 54, "magnetic_order": "none"}, "notes_on_the_results": {"notes": ["Part of Tl 6p lies far down, among the s bands, which pull its lower mark down to −11.4 eV, and can pull its centre too, which comes out at −4.46 eV, so neither is given as a value.", "Part of La 5d lies far down, among the s bands, which pull its lower mark down to −10.8 eV, and can pull its centre too, which comes out at −2.50 eV, so neither is given as a value.", "The highest energy at which Rb 4p holds most of the states is −9.26 eV, and the next band begins 4.25 eV above that."]}, "run_times": {"this_property": ["Our DFT code, r²SCAN+rVV10 single point with density of states (16 atoms, 5×5×5 k-mesh, 8×8×8 k-mesh for the density of states): 20 s on 16 vCPUs (AMD EPYC)."]}}